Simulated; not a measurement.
{"formula": "Cu3Zn2Al2", "space_group": "R-3m", "property": "Bader charges", "method": {"name": "r²SCAN, with Bader's analysis of the density", "program": "our DFT code", "known_error": "In our tests on over 100 crystals, our DFT code's and VASP's mean charges of an element differed by 0.01 e in the median, and by about 0.3 e at most, in perchlorates, where our DFT code's match a calculation with all the electrons."}, "notes": ["Sites are numbered by element in the order of the structure's list, and are given only where an element's atoms differ by 0.05 e or more.", "A Bader charge is not an oxidation state: in a salt it's usually smaller, and in an alloy it also counts how the atoms share the space.", "Our own script averages the atoms' charges, and gives any maximum of the density on a bond between two like atoms of a non-metal or metalloid to those atoms.", "Electrons between the atoms, as in an electride, count as an atom's unless the density has a maximum there."], "values": {"mean_charges_e": {"Cu": -1.03, "Zn": 0.09, "Al": 1.46}, "charges_of_unlike_sites_e": {"Cu1": -0.37, "Cu2": -1.37}, "mean_basin_volumes_Å3": {"Cu": 17.0, "Zn": 13.3, "Al": 9.5}}, "structure": {"cell": {"a": 4.104, "c": 19.898}, "sites": [["Cu", "3a", 0, 0, 0], ["Cu", "6c", 0, 0, 0.2508], ["Zn", "6c", 0, 0, 0.3796], ["Al", "6c", 0, 0, 0.1275]], "relaxed_in": "r²SCAN", "starting_structure": "a calculated one from the Alexandria database"}, "ground_state": {"method": "r²SCAN", "program": "our DFT code", "energy_above_hull_meV_per_atom": 34, "magnetic_order": "none"}, "notes_on_the_results": {"notes": ["The remaining notes are on the crystal's structure and ground state.", "The crystal's relaxation began in space group C2/m with 7 atoms in the primitive cell, and ended within 0.03 Å of the higher symmetry of space group R-3m."]}, "run_times": {"this_property": ["Our DFT code, r²SCAN single point with Bader charges (7 atoms, 864 k-points): 35 s on 4 vCPUs (AMD EPYC)."]}}